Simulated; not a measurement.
{"property": "binding energies and charge levels of a defect pair", "host": "Hf₀.₅Zr₀.₅O₂ in hafnia's polar orthorhombic form, with Hf and Zr in alternate (001) planes", "formula": "HfZrO4", "space_group": "Pc", "defect": "Mg on a site of Hf next to Y on a site of Hf", "symbol": "Mg_Hf–Y_Hf", "method": "The defects' values and the gaps are calculated by DFT, and not measured. The main ones are the hybrid HSE06's, with PBE0's and r²SCAN's beside them where those were obtained. The program is the DFT code, a plane-wave PAW code, at 420 eV, with one mean-value k-point in each supercell. In every functional the cell is held at r²SCAN's lattice, and the host's sites and the distances between them are r²SCAN's. At each charge r²SCAN relaxed many starts in the small cell (sites, bonds made or broken, spins and random moves), and the best of those in the main cell. HSE06 then relaxed the best few at the charges that might be stable, with further starts where a carrier might settle on one atom. PBE0, whose gap is wider, relaxed HSE06's lowest states again. Charged cells have Kumagai and Oba's correction (Phys. Rev. B 89, 195205), by our own code, with the static permittivity. Band edges are the perfect crystal's in the same functional, a hybrid's from a coarse mesh plus r²SCAN's change to a fine one, and they aren't shifted to the measured gap. As a check of the size, r²SCAN's lowest structures were relaxed again in the large cell. There is no spin–orbit coupling, dispersion term or vibrational energy. Each run's spin is collinear and fixed. Open shells with no net spin were tried only on dangling bonds in a covalent crystal, or where some moments had turned over by themselves. Holes on separate anions were mostly tried only with parallel spins, so their net spin is undecided.", "known_error": "Against 60 measured levels of pairs, most of them in Si and none a deep one in an oxide, this method's HSE06 missed by 0.09 eV on average and by at most 0.42, so close levels or spins may be in the wrong order, and 14 of the 60 came out metastable or at or beyond a band's edge. Against 18 measured binding energies HSE06 missed by 0.21 eV on average and by at most 0.74, nearly always binding too strongly. Other functionals' values weren't checked against measurements. Levels in wide-gap oxides and nitrides are probably less sure, since they move with the share of exact exchange. The large cell moved about 95% of r²SCAN's levels and bindings by 0.09 eV or less, though it tends to move a layered host's further. Searching 61 defects again, with three times the random moves, found a lower state in HSE06 for 5 of them, by 0.2 to 0.5 eV, and at 7 of 183 stable charges.", "definitions": "The two parts are nearest neighbours of their kinds of site, and an interstitial lies beside its partner or on an atom beside it. A binding energy is the separate parts' energy less the pair's, so it's positive where they attract. At a fixed charge the parts share it in the cheapest way that their counted states allow, which may leave a hole (h⁺) or an electron (e⁻) to the crystal. At a given Fermi level each has its own stable charge, and electrons come and go at that level. A neutral defect is the lowest of its neutral state and its charged ones with their carriers given to the crystal, at the band's edge or self-trapped. Each charge has the lowest sites, shape and spin that were found for it, so a level may join states on unlike sites. Levels are thermodynamic. Stable charges, structures and unlabelled values are HSE06's. A level at or just beyond an edge is of a localised state, and may lie inside the real gap, above all where HSE06's is too narrow. Another functional's values are for the same charges, from its own valence band, and may lie outside its own gap. They're left out where no such state was obtained in it, or its lowest isn't counted. A state isn't counted if a carrier has over 30% of its weight spread on the far half of the atoms, so shallow, hydrogen-like levels are missing, and such a donor or acceptor shows as charged across the gap. Nor is one in which the host breaks down at an extreme charge, by joining its anions with more holes than the parts bring or by further atoms leaving their sites, though most that have a milder charge's shape do count, as do most pairs with v_O at +2. Such states weren't searched in full. A state's energy is its cell's less the perfect cell's, with its electrons exchanged at the valence band's top and no reservoir for its atoms. Its nearest atoms are in Å from its middle. An atom's moment is the spin in its share of the cell, which can be a neighbour's dangling bond's. A small v is a vacancy.", "notes_with_values_in_HSE06_unless_they_name_another_method": ["At charges of +5 and above the search is much less sure in this polar host. In HSE06, like defects in polar HfO₂ and Hf₀.₅Zr₀.₅O₂ differed there by up to 2 eV.", "Some of these results are doubtful; see the notes after them."], "band_gap_eV": {"HSE06": 5.58, "PBE0": 6.35, "r2SCAN": 4.47}, "binding_energies": {"at_fixed_charge": [{"reaction": "Mg_Hf(+1) + Y_Hf(0) → Mg_Hf–Y_Hf(+1)", "binding_eV": {"HSE06": 1.08, "r2SCAN": 0.88, "r2SCAN_in_the_large_cell": 0.92}}, {"reaction": "Mg_Hf(+1) + Y_Hf(-1) → Mg_Hf–Y_Hf(0)", "binding_eV": {"HSE06": 1.02, "r2SCAN": 1.01, "r2SCAN_in_the_large_cell": 1.02}}, {"reaction": "Mg_Hf(0) + Y_Hf(-1) → Mg_Hf–Y_Hf(-1)", "binding_eV": {"HSE06": 0.91, "PBE0": 0.92, "r2SCAN": 0.9, "r2SCAN_in_the_large_cell": 0.93}}, {"reaction": "Mg_Hf(-2) + Y_Hf(-1) → Mg_Hf–Y_Hf(-3)", "binding_eV": {"HSE06": -0.27, "PBE0": -0.27, "r2SCAN": -0.26, "r2SCAN_in_the_large_cell": -0.29}}], "by_fermi_level_in_HSE06": [{"fermi_level": "the host's own trapped hole's", "reaction": "Mg_Hf(+1) + Y_Hf(+1) + e⁻ → Mg_Hf–Y_Hf(+1)", "doubt": "Undecided, since in HSE06 it would move by -0.5 eV with the rearranged states that aren't counted.", "binding_eV": {"HSE06": 0.95}}, {"fermi_level": "mid-gap", "reaction": "Mg_Hf(-2) + Y_Hf(-1) → Mg_Hf–Y_Hf(-3)", "binding_eV": {"HSE06": -0.27}}, {"fermi_level": "the conduction band's bottom", "reaction": "Mg_Hf(-2) + Y_Hf(-1) → Mg_Hf–Y_Hf(-3)", "binding_eV": {"HSE06": -0.27}}], "between_neutral_defects_in_HSE06": {"binding_eV": {"HSE06": 1.21}, "with_their_carriers_in_the_crystal": []}}, "stable_charges_in_HSE06": [1, 0, -1, -3], "charge_transition_levels": [{"transition": "(+1/0)", "above_valence_band_eV": {"HSE06": 0.65, "PBE0": 1.03, "r2SCAN": -0.09, "r2SCAN_in_the_large_cell": -0.06}, "below_conduction_band_in_HSE06_eV": 4.93}, {"transition": "(0/-1)", "above_valence_band_eV": {"HSE06": 0.9, "PBE0": 1.28, "r2SCAN": 0.24, "r2SCAN_in_the_large_cell": 0.25}, "below_conduction_band_in_HSE06_eV": 4.68}, {"transition": "(-1/-3)", "above_valence_band_eV": {"HSE06": 1.63, "PBE0": 2.02, "r2SCAN": 0.78, "r2SCAN_in_the_large_cell": 0.8}, "below_conduction_band_in_HSE06_eV": 3.95}], "levels_of_metastable_charges_between": [{"transition": "(-1/-2)", "above_valence_band_eV": {"HSE06": 1.89, "r2SCAN": 0.89}, "below_conduction_band_in_HSE06_eV": 3.69}, {"transition": "(-2/-3)", "above_valence_band_eV": {"HSE06": 1.37, "r2SCAN": 0.68}, "below_conduction_band_in_HSE06_eV": 4.21}], "parts_alone": {"Mg_Hf": {"stable_charges_in_HSE06": [1, 0, -1, -2], "charge_transition_levels": [{"transition": "(+1/0)", "above_valence_band_eV": {"HSE06": 0.79, "r2SCAN": 0.12, "r2SCAN_in_the_large_cell": 0.16}, "below_conduction_band_in_HSE06_eV": 4.79}, {"transition": "(0/-1)", "above_valence_band_eV": {"HSE06": 1.01, "PBE0": 1.39, "r2SCAN": 0.01, "r2SCAN_in_the_large_cell": -0.02}, "below_conduction_band_in_HSE06_eV": 4.57}, {"transition": "(-1/-2)", "above_valence_band_eV": {"HSE06": 1.07, "PBE0": 1.46, "r2SCAN": 0.4, "r2SCAN_in_the_large_cell": 0.38}, "below_conduction_band_in_HSE06_eV": 4.51}]}, "Y_Hf": {"stable_charges_in_HSE06": [1, 0, -1], "charge_transition_levels": [{"transition": "(+1/0)", "above_valence_band_eV": {"HSE06": 0.47, "PBE0": 0.84, "r2SCAN": -0.15, "r2SCAN_in_the_large_cell": -0.12}, "below_conduction_band_in_HSE06_eV": 5.11}, {"transition": "(0/-1)", "above_valence_band_eV": {"HSE06": 0.6, "PBE0": 0.98, "r2SCAN": 0.04, "r2SCAN_in_the_large_cell": 0.05}, "below_conduction_band_in_HSE06_eV": 4.98}]}}, "states": [{"method": "HSE06", "charge": 1, "stable_for_fermi_levels_eV": [0.0, 0.65], "net_spin_μB": 2, "structure": "One Y lies on a 7-fold site of Hf, with 8 O at 2.14 to 2.99 Å. One Mg lies 0.57 Å from a 7-fold site of Hf, with 6 O at 1.93 to 2.14 Å. Those two atoms are 4.19 Å apart. Of the host's other atoms, these have drawn together: O–O from 2.72 to 1.31 Å and O–Hf from 3.45 to 2.58 Å. Of the host's other atoms, these have drawn apart: Zr–O from 2.17 to 3.08 Å. Its largest moments, in μB, are 0.61 on O, 0.49 on O, 0.46 on O and 0.36 on O.", "energy_eV": {"HSE06": 25677.055}, "of_which_Kumagai_Oba_correction_eV": -0.196, "nearest_atoms": ["Y -1.32 1.62 0.06", "Mg 1.32 -1.62 -0.06", "O -0.01 -2.12 1.26", "O 2.58 -2.41 -1.37", "O 2.67 -2.41 1.24", "O -0.20 -2.14 -1.36", "O 1.28 0.36 -0.70", "O -2.68 2.71 1.29", "O 2.50 0.15 -0.25", "O -2.04 -0.20 -0.81", "O -0.49 0.56 1.87", "O -0.03 2.88 -1.33", "O 0.03 3.06 1.28", "O -2.85 2.69 -1.33", "O 0.57 -4.41 -0.74", "O 1.94 -0.18 2.62", "O 3.22 -0.06 4.34"], "next_state_found": {"method": "HSE06", "higher_by_eV": {"HSE06": 0.0}, "net_spin_μB": 0, "structure": "One Y lies on a 7-fold site of Hf, with 8 O at 2.14 to 2.98 Å. One Mg lies 0.57 Å from a 7-fold site of Hf, with 6 O at 1.93 to 2.14 Å. Those two atoms are 4.18 Å apart. Of the host's other atoms, these have drawn together: O–O from 2.72 to 1.31 Å and O–Hf from 3.45 to 2.57 Å. Of the host's other atoms, these have drawn apart: Zr–O from 2.17 to 3.12 Å. Its largest moments, in μB, are 0.60 on O, -0.49 on O, -0.45 on O and 0.37 on O. With opposed moments it may be a broken-symmetry stand-in, in which case the true spin state and the gaps to other spins may differ."}}, {"method": "HSE06", "charge": 0, "stable_for_fermi_levels_eV": [0.65, 0.9], "net_spin_μB": 1, "structure": "One Y lies on a 7-fold site of Hf, with 7 O at 2.14 to 3.00 Å. One Mg lies 0.44 Å from a 7-fold site of Hf, with 6 O at 1.98 to 2.32 Å. Those two atoms are 4.08 Å apart. Of the host's other atoms, these have drawn together: O–O from 2.72 to 1.47 Å and O–Hf from 3.45 to 2.63 Å. Its largest moments, in μB, are 0.62 on O and 0.35 on O.", "energy_eV": {"HSE06": 25677.707}, "of_which_Kumagai_Oba_correction_eV": 0, "nearest_atoms": ["Y -1.32 1.56 0.07", "Mg 1.32 -1.56 -0.07", "O -0.02 -2.16 1.25", "O 1.40 0.32 -0.75", "O 2.52 -2.56 -1.35", "O 2.65 -2.43 1.25", "O -0.23 -2.21 -1.34", "O -2.06 -0.26 -0.78", "O -2.70 2.64 1.31", "O -0.07 2.83 -1.30", "O -0.54 0.51 1.91", "O 2.84 0.05 -0.75", "O 0.01 3.01 1.31", "O -2.87 2.63 -1.31", "O 1.92 -0.23 2.59", "O 3.18 -0.12 4.36"], "next_state_found": {"method": "HSE06", "higher_by_eV": {"HSE06": 0.02}, "net_spin_μB": 1, "structure": "One Mg lies 0.34 Å from a 7-fold site of Hf, with 7 O at 1.98 to 2.40 Å. One Y lies on a 7-fold site of Hf, with 7 O at 2.14 to 3.00 Å. Those two atoms are 4.06 Å apart. Of the host's other atoms, these have drawn together: O–O from 2.72 to 1.46 Å. Its largest moments, in μB, are 0.80 on O."}}, {"method": "HSE06", "charge": -1, "stable_for_fermi_levels_eV": [0.9, 1.63], "net_spin_μB": 0, "structure": "One Mg lies 0.31 Å from a 7-fold site of Hf, with 7 O at 1.98 to 2.41 Å. One Y lies on a 7-fold site of Hf, with 7 O at 2.14 to 3.05 Å. Those two atoms are 4.02 Å apart. Of the host's other atoms, these have drawn together: O–O from 2.72 to 1.46 Å.", "energy_eV": {"HSE06": 25678.608}, "of_which_Kumagai_Oba_correction_eV": 0.349, "nearest_atoms": ["Mg 1.38 -1.47 0.06", "Y -1.38 1.47 -0.06", "O -0.08 -2.26 1.15", "O 1.35 0.24 -0.97", "O 2.62 -2.65 1.18", "O -2.13 -0.35 -0.90", "O -2.75 2.55 1.19", "O 2.46 -2.59 -1.42", "O 1.91 -0.24 1.81", "O -0.70 0.44 1.81", "O -0.13 2.74 -1.43", "O 2.80 0.00 -0.95", "O 0.00 2.87 1.17", "O -2.94 2.54 -1.42", "O -0.29 -2.31 -1.46"], "next_state_found": {"method": "HSE06", "higher_by_eV": {"HSE06": 0.97}, "net_spin_μB": 2, "structure": "One Mg lies on a 7-fold site of Hf, with 7 O at 2.06 to 2.41 Å. One Y lies on a 7-fold site of Hf, with 8 O at 2.15 to 3.06 Å. Those two atoms are 3.96 Å apart. Its largest moments, in μB, are 0.85 on O and 0.82 on O."}}, {"method": "HSE06", "charge": -2, "stable_for_fermi_levels_eV": null, "net_spin_μB": 1, "structure": "One Mg lies on a 7-fold site of Hf, with 7 O at 2.07 to 2.55 Å. One Y lies on a 7-fold site of Hf, with 7 O at 2.15 to 2.39 Å. Those two atoms are 3.94 Å apart. Its largest moments, in μB, are 0.86 on O.", "energy_eV": {"HSE06": 25680.502}, "of_which_Kumagai_Oba_correction_eV": 0.821}, {"method": "HSE06", "charge": -3, "stable_for_fermi_levels_eV": [1.63, 5.58], "net_spin_μB": 0, "structure": "One Mg lies on a 7-fold site of Hf, with 7 O at 2.07 to 2.50 Å. One Y lies on a 7-fold site of Hf, with 7 O at 2.14 to 2.37 Å. Those two atoms are 3.63 Å apart.", "energy_eV": {"HSE06": 25681.871}, "of_which_Kumagai_Oba_correction_eV": 1.443, "nearest_atoms": ["Mg -1.28 -1.28 0.05", "Y 1.28 1.28 -0.05", "O 0.36 -0.45 -0.90", "O -2.23 0.35 -0.80", "O -2.71 -2.34 1.19", "O -0.72 -0.30 1.84", "O -0.11 2.41 1.26", "O -0.04 -2.74 1.22", "O 3.15 0.28 -0.85", "O 1.92 0.30 1.90", "O 2.46 2.76 -1.37", "O -0.31 2.42 -1.37", "O 2.62 2.74 1.25", "O -0.15 -2.90 -1.40", "O -2.95 -2.45 -1.40"], "next_state_found": {"method": "HSE06", "higher_by_eV": {"HSE06": 0.04}, "net_spin_μB": 0, "structure": "One Mg lies on a 7-fold site of Hf, with 7 O at 2.06 to 2.61 Å. One Y lies on a 7-fold site of Hf, with 7 O at 2.17 to 2.34 Å. Those two atoms are 3.49 Å apart."}}, {"method": "HSE06", "charge": -4, "stable_for_fermi_levels_eV": null, "net_spin_μB": 1, "structure": "One Mg lies on a 7-fold site of Hf, with 7 O at 2.02 to 2.58 Å. One Y lies on a 7-fold site of Hf, with 7 O at 2.16 to 2.38 Å. Those two atoms are 3.72 Å apart. Its largest moments, in μB, are 0.34 on Zr.", "energy_eV": {"HSE06": 25687.881}, "of_which_Kumagai_Oba_correction_eV": 2.186}, {"method": "HSE06", "charge": -5, "stable_for_fermi_levels_eV": null, "net_spin_μB": 0, "structure": "One Mg lies on a 7-fold site of Hf, with 7 O at 2.01 to 2.54 Å. One Y lies on a 7-fold site of Hf, with 7 O at 2.17 to 2.41 Å. Those two atoms are 3.72 Å apart. Of the host's other atoms, these have drawn together: Hf–O from 3.28 to 2.31 Å.", "energy_eV": {"HSE06": 25693.36}, "of_which_Kumagai_Oba_correction_eV": 2.929}, {"method": "HSE06", "charge": -6, "stable_for_fermi_levels_eV": null, "net_spin_μB": 1, "structure": "One Mg lies on a 7-fold site of Hf, with 7 O at 2.00 to 2.50 Å. One Y lies on a 7-fold site of Hf, with 7 O at 2.18 to 2.41 Å. Those two atoms are 3.72 Å apart. Of the host's other atoms, these have drawn together: Zr–Zr from 3.76 to 3.03 Å and Hf–O from 3.28 to 2.28 Å. Its largest moments, in μB, are 0.33 on Zr and 0.27 on Zr.", "energy_eV": {"HSE06": 25699.351}, "of_which_Kumagai_Oba_correction_eV": 3.985}, {"method": "HSE06", "charge": -7, "stable_for_fermi_levels_eV": null, "net_spin_μB": 0, "structure": "One Mg lies on a 7-fold site of Hf, with 6 O at 2.03 to 2.25 Å. One Y lies on a 7-fold site of Hf, with 7 O at 2.21 to 2.52 Å. Those two atoms are 3.70 Å apart. Of the host's other atoms, these have drawn together: Zr–O from 3.23 to 2.34 Å, Zr–O from 3.23 to 2.25 Å and O–Hf from 3.45 to 2.87 Å.", "energy_eV": {"HSE06": 25705.006}, "of_which_Kumagai_Oba_correction_eV": 4.71}], "search": {"charges_tried": [-8, -7, -6, -5, -4, -3, -2, -1, 0, 1, 2], "r2SCAN_relaxations_in_the_small_cell": 546, "r2SCAN_relaxations_in_the_main_cell": 77, "HSE06_relaxations": 68}, "host_crystal": {"lattice": "relaxed in r²SCAN", "primitive_cell_Å": ["0.0000 5.0513 0.0000", "-0.0078 0.0000 5.0786", "5.2656 0.0000 -0.0080"], "atoms_Å": ["Hf 0.1747 1.1744 0.0010", "Zr 5.1052 3.8692 2.5347", "Zr 2.4724 1.1821 2.5387", "Hf 2.8075 3.8769 -0.0031", "O 0.6838 2.1651 1.8207", "O 4.5383 2.8609 4.3656", "O 1.9054 2.1904 4.3696", "O 3.3166 2.8862 1.8166", "O 1.2180 4.8622 3.8199", "O 4.0558 0.1906 1.2611", "O 1.4230 4.8608 1.2651", "O 3.8508 0.1891 3.8159"], "static_permittivity_in_r2SCAN_xx_yy_zz": [20.5, 25.8, 24.5], "supercells": {"small": {"atoms": 96, "nearest_image_Å": 10.5}, "main": {"atoms": 144, "nearest_image_Å": 12.5, "matrix": [[-2, 1, -1], [1, -2, -1], [-1, -2, 1]], "k_point": [0.188, 0.187, -0.25]}, "large": {"atoms": 312, "nearest_image_Å": 16}}}, "notes_on_the_results": {"notes_with_values_in_HSE06_unless_they_name_another_method": ["Mg_Hf–Y_Hf(+1) has another spin within 0.1 eV, so its spin is undecided.", "Mg_Hf–Y_Hf(+1) has more bonds between the host's anions than at -3, so its further holes may be held by the rearranged host as much as by the defect.", "Mg_Hf–Y_Hf(-3) is metastable: in r²SCAN the same atoms are 0.14 eV lower as another defect, which isn't counted and wasn't itself searched. There: One Zr lies on a 7-fold site of Hf, with 7 O at 2.00 to 2.28 Å. One Y lies on a 7-fold site of Zr, with 7 O at 2.16 to 2.34 Å. One Mg lies on a 7-fold site of Hf, with 7 O at 2.06 to 2.48 Å.", "In r²SCAN, at some Fermi levels, the atoms of Mg_Hf–Y_Hf are lower as another defect of charge -3, which isn't counted. There: One Zr lies on a 7-fold site of Hf, with 7 O at 2.00 to 2.28 Å. One Y lies on a 7-fold site of Zr, with 7 O at 2.16 to 2.34 Å. One Mg lies on a 7-fold site of Hf, with 7 O at 2.06 to 2.48 Å.", "Mg_Hf–Y_Hf(+1) has a state in which atoms of the host have joined or left their sites to take the further holes, which isn't counted. It would lie under the less positive charges for a Fermi level below 1.25 eV. The state that is given lies 0.94 eV above it.", "Mg_Hf–Y_Hf(+2) has a state in which atoms of the host have joined or left their sites to take the further holes, which isn't counted. It would lie under the less positive charges for a Fermi level below 1.03 eV.", "Mg_Hf(+1) has more of the host's atoms off their sites than at -2, so its further carriers may be held by the rearranged host as much as by the defect.", "Mg_Hf(+1) wasn't searched in full, and its shape wasn't carried to further charges or to pairs, so a pair's binding against it may be too weak.", "Mg_Hf(0) has more of the host's atoms off their sites than at -2, so its further carriers may be held by the rearranged host as much as by the defect.", "Mg_Hf(+2) has a state in which atoms of the host have joined or left their sites to take the further holes, which isn't counted. It would lie under the less positive charges for a Fermi level below 1.08 eV.", "As the cell gives it, Y_Hf would also take the charge -5 within 0.5 eV of the conduction band. That isn't counted, as those electrons may be the host's own, and so may those of any level as near to that band.", "Y_Hf(+1) has a state in which atoms of the host have joined or left their sites to take the further holes, which isn't counted. It would lie under the less positive charges for a Fermi level below 0.85 eV. The state that is given lies 0.62 eV above it.", "Y_Hf(+2) has a state in which atoms of the host have joined or left their sites to take the further holes, which isn't counted. It would lie under the less positive charges for a Fermi level below 0.67 eV.", "In HSE06 the host traps a hole by itself, 0.34 eV from the band's edge, so a further one that a defect holds no more than 0.05 eV deeper isn't counted."]}, "run_times": ["search of many r²SCAN relaxations, four at a time, in the small cell, 14 runs (96 atoms): 1,390 to 5,455 s each on 16 vCPUs (AMD EPYC, Intel Xeon).", "r²SCAN relaxation, in the main cell, 78 runs: 65 to 627 s each on 8 vCPUs (AMD EPYC, Intel Xeon).", "HSE06 band edges, in the primitive cell (12 atoms): 27 s on 32 vCPUs (AMD EPYC).", "r²SCAN band edges, in the primitive cell, 2 runs (12 atoms): 9 to 48 s each on 32 vCPUs (AMD EPYC).", "HSE06 relaxation, in the main cell, 69 runs: 7 to 31 s each on one H100.", "r²SCAN relaxation, in the large cell: 78 s on 32 vCPUs (AMD EPYC).", "r²SCAN relaxation, in the large cell, 6 runs: 7 to 20 s each on one H100.", "PBE0 relaxation, in the main cell, 7 runs: 6 to 11 s each on one H100.", "PBE0 band edges, in the primitive cell (12 atoms): 24 s on 32 vCPUs (AMD EPYC)."]}